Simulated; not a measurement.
{"formula": "RhBr3", "space_group": "P-31c", "property": "effective masses", "method": {"name": "r²SCAN+rVV10 without spin–orbit coupling or phonons, as the bare bands' conductivity masses, averaged over each edge's carriers at 300 K", "program": "The DFT code and BoltzTraP2 26.3.1", "known_error": "We have no test on the edges of a gap that may lie between d levels, whose masses depend strongly on the functional."}, "notes": ["A carrier's mass is the harmonic mean over directions.", "The distance to the next band is the least at one k-point, among the states within 0.1 eV of the edge.", "Coordinates of k are in the reciprocal axes of the conventional cell.", "The remaining notes are on the crystal's structure and ground state.", "In our tests on compounds of Rh, Ir, Pd, Pt or Au with oxygen or a halogen, the gap in r²SCAN+rVV10 was typically 30 to 50% narrower than HSE06's, which may itself be too wide."], "caution": "Some of these results are doubtful; see the notes after them.", "values": {"electron_mass_mₑ": 2.8, "electron_masses_by_direction_mₑ": {"in the ab plane": 4.2, "along c": 1.7}, "electron_density_of_states_mass_mₑ": 12, "effective_density_of_conduction_states_at_300_K_per_cm3": 9.9e+20, "conduction_bottom_at": "near k = (0.57, −0.19, 0.25)", "distance_to_the_next_conduction_band_eV": 0.0, "hole_mass_mₑ": 2.0, "hole_masses_by_direction_mₑ": {"in the ab plane": 1.6, "along c": 5.0}, "hole_density_of_states_mass_mₑ": 4.6, "effective_density_of_valence_states_at_300_K_per_cm3": 2.5e+20, "valence_top_at": "M", "distance_to_the_next_valence_band_eV": 0.0}, "structure": {"cell": {"a": 6.3, "c": 11.98}, "sites": [["Rh", "2a", 0, 0, 0.25], ["Rh", "2c", "1/3", "2/3", 0.25], ["Br", "12i", 0.0156, 0.3337, 0.1329]], "relaxed_in": "r²SCAN+rVV10", "starting_structure": "a calculated one from the Open Quantum Materials Database"}, "ground_state": {"method": "r²SCAN+rVV10", "program": "dft", "energy_above_hull_meV_per_atom": 0, "magnetic_order": "none"}, "notes_on_the_results": {"notes": ["The gap of these bands, 1.53 eV, is well under HSE06's with spin–orbit coupling, 2.57, but HSE06 can overstate the gaps of such compounds, so either may be the nearer."]}, "run_times": {"this_property": ["r²SCAN+rVV10 single point with band energies, 6 runs (16 atoms, 32 k-points): from 8 s (bands at 180 k-points) to 32 s (bands at 320 k-points) on 16 vCPUs, summing to 92 s.", "r²SCAN+rVV10 single point with band energies (16 atoms, 32 k-points, bands at 1 k-point): 6 s on 4 vCPUs (Intel Xeon).", "BoltzTraP2, band interpolation and Boltzmann transport (16 atoms, 14 bands, 453 irreducible k-points): 35 s on 4 vCPUs (Intel Xeon).", "Together these used 27 vCPU-minutes."]}}